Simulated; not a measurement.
{"formula": "As2I4", "space_group": "P-1", "property": "relaxed structure and formation energy", "method": {"name": "r²SCAN+rVV10", "program": "dft", "known_error": "On crystals of molecules or chains in our tests, it missed measured formation enthalpies by 0.07 eV per atom and volumes by 3% on average. Its competing phases and elements may have used any of our builds. Put on one zero, their energies agreed within 0.13 meV per atom in nine of ten, but about one magnetic run in fifty ended in another state."}, "notes": ["A learned potential took the relaxation's first steps, and DFT finished it. No distortion of lower symmetry was looked for, except any that an order of spins or orbitals brings, so the crystal may be unstable against one.", "The values with spin–orbit coupling rest on a further run, with no atom moved. All the others leave it out.", "The hull is built from a list of measured and predicted phases of these elements, in the same method. Most of those were relaxed by a learned potential and then loosely by DFT, which in a few left the potential's cell as it was.", "The cohesive energy is relative to free atoms, and not to free molecules.", "A label such as I1 counts that element's sites, in the structure's order.", "Our list of phases has no other structure of this formula, so none was compared."], "caution": "Some of these results are doubtful; see the notes after them.", "structure": {"cell": {"a": 4.522, "b": 7.053, "c": 7.546, "alpha": 80.98, "beta": 73.52, "gamma": 86.46}, "sites": [["As", "2i", 0.1061, 0.1652, 0.4561], ["I", "2i", 0.0828, 0.7721, 0.8416], ["I", "2i", 0.3439, 0.6966, 0.2968]], "relaxed_in": "r²SCAN+rVV10", "before_relaxation": {"source": "a calculated one, made by putting other elements into a structure from the Materials Project or the Crystallography Open Database and relaxing it with the learned potential PET-OMat", "space_group": "P-1", "cell": {"a": 4.838, "b": 7.678, "c": 7.964, "alpha": 81.42, "beta": 74.3, "gamma": 83.86}, "sites": [["As", "2i", 0.1, 0.1502, 0.4618], ["I", "2i", 0.0811, 0.7762, 0.822], ["I", "2i", 0.3171, 0.7072, 0.3066]]}}, "values": {"formation_energy_eV_per_atom": -0.161, "energy_above_hull_meV_per_atom": 15, "cohesive_energy_eV_per_atom": 2.15, "band_gap_eV": 1.5, "gap_is_direct": false, "least_direct_gap_eV": 1.79, "density_g_per_cm3": 4.79, "volume_Å3_per_atom": 37.99, "magnetic_order": "none", "formation_energy_with_spin_orbit_eV_per_atom": -0.155, "band_gap_with_spin_orbit_eV": 1.45, "least_direct_gap_with_spin_orbit_eV": 1.72, "dimensions_of_bonding": 0, "is_polar": false, "nearest_neighbours_Å": {"As–As": 2.49, "As–I": 2.59}, "neighbours": {"As": "1 As at 2.49 Å and 2 I at 2.59 and 2.60 Å", "I1": "1 As at 2.59 Å", "I2": "1 As at 2.60 Å"}, "lowest_mixture_of_other_formulas": [{"formula": "AsI3", "space_group": "R-3", "share_of_atoms": 0.889, "formation_energy_eV_per_atom": -0.198, "structure_is_from": "the Materials Project"}, {"formula": "As", "share_of_atoms": 0.111}], "energy_above_that_mixture_meV_per_atom": 15}, "notes_on_the_results": {"notes": ["The strongest bonds, judged by their lengths, form separate As₂I₄ groups, and the shortest contact between those is As–I at 3.73 Å.", "The formation energy is relative to grey As and solid I₂.", "No moments survive from a start with parallel spins.", "The band gap is indirect, from the zone-boundary point k = (0.5, 0, 0.5) to a point near k = (0.2, −0.24, 0.07). The least direct gap lies at a point near k = (0.31, −0.16, 0.22). Here k is in the reciprocal axes of the conventional cell.", "In our tests on crystals of molecules, so narrow a gap in r²SCAN+rVV10 was typically 25 to 40% narrower than HSE06's, which may itself be too narrow."]}, "run_times": {"relaxation_and_ground_state": ["r²SCAN+rVV10 single point, 2 runs (6 atoms): 11 s (32 k-points) and 19 s (45 k-points, spin-polarised) on 4 vCPUs (Intel Xeon).", "r²SCAN+rVV10 relaxation, 2 runs (6 atoms): 13 s (45 k-points, 10 steps) and 17 s (192 k-points, 6 steps) on 16 vCPUs.", "r²SCAN+rVV10 single point with band energies (6 atoms, 45 k-points, bands at 171 k-points): 5 s on 16 vCPUs (AMD EPYC).", "r²SCAN+rVV10 single point with band energies, 2 runs (6 atoms, 45 k-points): 16 s (bands at 30 k-points) and 22 s (bands at 75 k-points) on 4 vCPUs (Intel Xeon).", "r²SCAN+rVV10+SOC single point with band energies (6 atoms, 32 k-points, bands at 15 k-points): 10 s on 16 vCPUs (Intel Xeon).", "Together these used 17 vCPU-minutes."]}}